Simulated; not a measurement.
{"formula": "Ag2ZnSiS4", "space_group": "Pc", "property": "point defect", "of": {"defect": "S vacancy", "site": ["S", "2a", 0.8166, 0.3406, 0.7188]}, "method": {"name": "HSE06 supercell at one k-point, with the atoms held where r²SCAN left them after a search in PBEsol, and corrected for its size", "program": "VASP 6.6.1, with our DFT code for the band gap and the permittivities, and pydefect 0.10.1 for the correction", "known_error": "Seven anion vacancies' levels were 0.5 eV from measured ones on average."}, "notes": ["Only the nearest neighbours are listed, so longer bonds may be left out.", "The remaining notes are on the crystal's structure and ground state.", "r²SCAN puts Cu's and Ag's filled d levels too high, so such a compound's gap is typically 0.6 to 1.1 eV too narrow, and can close."], "caution": "Some of these results are doubtful; see the notes after them.", "values": {"host_band_gap_eV": 2.95, "stable_charges": [2, 0], "further_charges_may_be_stable": true, "transition_levels": [{"charges": "+2/0", "above_valence_band_eV": 0.91, "below_conduction_band_eV": 2.04}]}, "structure": {"cell": {"a": 6.427, "b": 6.553, "c": 10.163, "beta": 128.8}, "sites": [["Ag", "2a", 0, 0.1536, 0], ["Ag", "2a", 0.234, 0.3205, 0.7475], ["Zn", "2a", 0.7418, 0.3142, 0.242], ["Si", "2a", 0.4979, 0.184, 0.4951], ["S", "2a", 0.1529, 0.1994, 0.4816], ["S", "2a", 0.4096, 0.3156, 0.2733], ["S", "2a", 0.6124, 0.1265, 0.0075], ["S", "2a", 0.8166, 0.3406, 0.7188]], "relaxed_in": "r²SCAN", "starting_structure": "a calculated one from the Materials Project"}, "ground_state": {"method": "r²SCAN", "program": "our DFT code", "energy_above_hull_meV_per_atom": 0, "magnetic_order": "none"}, "notes_on_the_results": {"notes": ["Charges from +2 to 0 were calculated, in a supercell of 64 atoms whose images lie 12.1 Å apart. There, at one mean-value k-point, away from Γ, VASP relaxed nine defect structures with PBEsol, and then, with r²SCAN, the best at each charge that the defect held. A relaxation stops, often at its first step in the second functional, once it is predicted to gain under 4 meV more in the first or 8 meV in the second, and that gain is counted. One that runs out of steps may have up to 50 meV left. The size correction (after Kumagai and Oba) uses a static permittivity of 8.5 to 8.7 by axis. Of three sites it is on the one that is lowest at a charge of +2, by 0.19 and 0.59 eV in PBEsol. Its other charges were started only there, and on another site its levels may differ. Of the four sites that S has, only three were calculated.", "VASP then ran HSE06 on three of the defect's structures and on the perfect cell, with the atoms held. Those are the states that were stable in r²SCAN or might become so, and the hybrid hasn't tested any other charge. The valence-band top is the perfect cell's highest level, moved by r²SCAN's step from its k-point to the true top, and the gap of 3.0 eV is HSE06's by our DFT code.", "As the Fermi level rises through the gap, the defect's charge seems to go from +2 to 0. (+2/0) lies 0.91 eV above the valence-band top and 2.04 eV below the conduction-band bottom. It takes more than one electron at once (negative U), and there the charge +1 lies 0.35 eV higher. No negative state was found to be stable in the gap.", "Counting from the valence-band top, the study from r²SCAN's energies, in the same gap, has (+2/0) at 0.91 eV.", "At a charge of +2, one Si atom nearby moves 1.0 Å away from the site, and then has 3 S at 2.08 Å. At a charge of 0, one Ag atom nearby moves 1.5 Å towards the site, and then has 1 Si at 2.46 Å, 1 S at 2.62 Å and 2 Ag at 3.04 to 3.29 Å.", "No run was made at a negative charge, since the search stops where PBEsol shows no level of the defect's own for more electrons, so such a state isn't ruled out.", "The study in r²SCAN has these doubts, which the hybrid hasn't tested. A separate search, for the crystal's doping limits, found this defect lower, with a formation energy at the valence-band top of 4.19 eV at a charge of −1 and 6.88 eV at −2, though perhaps on another site. So a stable charge or a level may be missing or wrong here.", "HSE06 often makes so wide a gap too narrow, by a few tenths of an eV or, in the widest, by over 2 eV, so levels may lie further from one edge or both than is given, and one just inside the true gap may be missed."]}, "run_times": {"this_property": ["Our DFT code, r²SCAN single point (16 atoms, 36 k-points): 14 s on 4 vCPUs (AMD EPYC).", "Our DFT code, HSE06 single point with band energies (16 atoms, 36 k-points, bands at 1 k-point): 2.1 min on 16 vCPUs (AMD EPYC).", "Our DFT code, r²SCAN single point with band energies (16 atoms, 60 k-points, bands at 4 k-points): 22 s on 4 vCPUs (AMD EPYC).", "Our DFT code, r²SCAN DFPT Γ-point phonons, permittivity and Born charges with their ground state (16 atoms, 48 k-points, further k-points of its own for the field's response): 1.8 min on 16 vCPUs (AMD EPYC).", "pydefect, finite-size charge corrections, 10 runs: 2 s each on 4 vCPUs, summing to 20 s.", "Its runs, timed or not, include those on the perfect crystal, and the semilocal search for the defect's structures."]}}